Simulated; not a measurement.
{"formula": "Mn2OF2", "space_group": "C2/c", "property": "orbital make-up of the electronic states", "method": {"name": "r²SCAN+U (U = 1.7 eV on Mn), with Löwdin's projections of the states", "program": "our DFT code", "known_error": "In our tests on eleven compounds of Cr to Ni, VASP's U, which acts on other orbitals than our DFT code's, gave the d states 1 to 9 points more of the valence edge, in one made the lowest empty state another band's, and moved the d states' centre up by up to 0.4 eV and the anion's p down by up to 0.6 in the five where those were compared, while another choice of orbitals often changes a share by 10 to 60% of itself."}, "notes": ["Our DFT code projects the states on free atoms' orbitals, made orthogonal by Löwdin's method, and our own script averages over energy, so counts and shares are approximate.", "A shell's centre is the mean energy of the middle 80% of its filled states, over all its element's atoms, and its marks are the means around their 10% and 90% points. Its count includes its share of the bonds, so a formally empty shell has one too.", "What a shell has below the lowest energy that is counted, as in the 2s bands of N, O and F, is left out, so its count can be short.", "Energies are from the valence-band top, and states are counted down to −12 eV. A shell may have gaps between its marks, so its centre is a mean and needn't be a level. Weight in a distant band can pull a mark far out, and the centre too.", "The U lowers the filled states of the shell that it acts on and raises the empty ones, so these figures depend on its size.", "The shares of the highest filled and the lowest empty state are means over any states that are degenerate with them. Those within 0.3 eV can differ, since a flatter band nearby can outweigh that state.", "The remaining notes are on the crystal's structure and ground state.", "In our tests on five chlorides and bromides, the gap in r²SCAN with a U was up to 1.5 eV too narrow. We have tested no fluoride, whose gap may be several eV too narrow.", "r²SCAN+U can choose the wrong magnetic order, or give one to a crystal that really has none."], "caution": "Some of these results are doubtful; see the notes after them.", "structure": {"cell": {"a": 9.642, "b": 5.427, "c": 14.303, "beta": 90.27}, "sites": [["Mn", "8f", 0.0069, 0.0345, 0.1438], ["Mn", "8f", 0.1411, 0.4554, 0.8091], ["Mn", "8f", 0.1486, 0.4906, 0.5229], ["O", "4e", 0, 0.7771, 0.25], ["O", "8f", 0.0212, 0.3699, 0.4113], ["F", "8f", 0.17, 0.1992, 0.2424], ["F", "8f", 0.1696, 0.1664, 0.9215], ["F", "8f", 0.1853, 0.1307, 0.5809]], "relaxed_in": "r²SCAN+U (U = 1.7 eV on Mn)", "starting_structure": "a calculated one from the Materials Project"}, "values": {"filled_shells": {"Mn 3d": {"electrons_per_atom": 5.2, "centre_eV": -2.51, "lower_mark_eV": -5.4, "upper_mark_eV": -0.7}, "O 2p": {"electrons_per_atom": 5.3, "centre_eV": -3.15, "lower_mark_eV": -5.2, "upper_mark_eV": -0.6}, "F 2p": {"electrons_per_atom": 5.7, "centre_eV": -5.62, "lower_mark_eV": -6.7, "upper_mark_eV": -3.5}}, "shares_within_0.3_eV_of_the_valence_band_top_percent": {"Mn 3d": 54, "O 2p": 33, "F 2p": 7, "the rest": 6}, "shares_within_0.3_eV_of_the_conduction_band_bottom_percent": {"Mn 3d": 5, "O 2p": 3, "F 2p": 1, "the rest": 91}, "shares_of_the_highest_filled_state_percent": {"Mn 3d": 52, "O 2p": 33, "F 2p": 9, "the rest": 6}, "shares_of_the_lowest_empty_state_percent": {"Mn 3d": 4, "O 2p": 2, "the rest": 93}}, "ground_state": {"method": "r²SCAN+U", "program": "our DFT code", "energy_above_hull_meV_per_atom": 45, "magnetic_order": "antiferromagnetic"}, "notes_on_the_results": {"notes": ["The rest of the states lies in shells that aren't named, such as most elements' outer s, or in no orbital, as between the atoms. At the conduction-band bottom it is so large that the named shells are a poor description. Most metals' empty p shells aren't projected on, so their neighbours' counts and shares take in part of that weight."]}, "run_times": {"this_property": ["Our DFT code, r²SCAN+U single point with density of states (30 atoms, 108 k-points, 576-point k-mesh for the density of states, spin-polarised): 3.4 min on 16 vCPUs (AMD EPYC)."]}}